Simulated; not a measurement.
{"formula": "C32H28N2O6S2", "space_group": "P-1", "property": "orbital make-up of the electronic states", "method": {"name": "r²SCAN+rVV10, with Löwdin's projections of the states", "program": "our DFT code", "known_error": "In our tests on 61 crystals, our DFT code and VASP agreed within 0.05 eV on a centre and 1 point on a share nine times in ten, but another choice of orbitals often changes a share by 10 to 60% of itself, and typically moves a centre by 0.1 eV, or by 0.3 for an early metal's d and 0.7 for a metal's p."}, "notes": ["Our DFT code projects the states on free atoms' orbitals, made orthogonal by Löwdin's method, and our own script averages over energy, so counts and shares are approximate.", "A shell's centre is the mean energy of the middle 80% of its filled states, over all its element's atoms, and its marks are the means around their 10% and 90% points. Its count includes its share of the bonds, so a formally empty shell has one too.", "Energies are from the valence-band top, and states are counted down to −12 eV. A shell may have gaps between its marks, so its centre is a mean and needn't be a level. Weight in a distant band can pull a mark far out, and the centre too.", "The shares of the highest filled and the lowest empty state are means over any states that are degenerate with them. Those within 0.3 eV can differ, since a flatter band nearby can outweigh that state.", "The rest of the states lies in shells that aren't named, such as most elements' outer s, or in no orbital, as between the atoms.", "The remaining notes are on the crystal's structure and ground state.", "In a crystal of molecules, the gap in r²SCAN+rVV10 was typically 35 to 45% narrower than by G₀W₀ in our tests."], "caution": "Some of these results are doubtful; see the notes after them.", "values": {"filled_shells": {"C 2p": {"electrons_per_atom": 2.7, "centre_eV": -5.57, "lower_mark_eV": -9.7, "upper_mark_eV": -1.8}, "H 1s": {"electrons_per_atom": 0.7, "centre_eV": -5.99, "lower_mark_eV": -9.8, "upper_mark_eV": -3.5}, "O 2p": {"electrons_per_atom": 4.4, "centre_eV": -4.68, "lower_mark_eV": -8.3, "upper_mark_eV": -1.9}, "N 2p": {"electrons_per_atom": 3.1, "centre_eV": -5.92, "lower_mark_eV": -10.7, "upper_mark_eV": -0.8}, "S 3p": {"electrons_per_atom": 3.7, "centre_eV": -4.08, "lower_mark_eV": -7.9, "upper_mark_eV": -1.3}}, "shares_within_0.3_eV_of_the_valence_band_top_percent": {"C 2p": 69, "N 2p": 12, "S 3p": 7, "O 2p": 7, "H 1s": 2, "the rest": 2}, "shares_within_0.3_eV_of_the_conduction_band_bottom_percent": {"C 2p": 76, "S 3p": 11, "O 2p": 5, "H 1s": 1, "the rest": 7}, "shares_of_the_highest_filled_state_percent": {"C 2p": 71, "N 2p": 10, "O 2p": 9, "S 3p": 7, "H 1s": 2, "the rest": 2}, "shares_of_the_lowest_empty_state_percent": {"C 2p": 75, "S 3p": 13, "O 2p": 4, "H 1s": 1, "the rest": 7}}, "structure": {"cell": {"a": 7.994, "b": 8.868, "c": 10.65, "alpha": 109.6, "beta": 100.31, "gamma": 103.8}, "sites": [["C", "2i", 0.0284, 0.4179, 0.2454], ["C", "2i", 0.0366, 0.4926, 0.9366], ["C", "2i", 0.0938, 0.5385, 0.1968], ["C", "2i", 0.1191, 0.3501, 0.9048], ["C", "2i", 0.1255, 0.4473, 0.3797], ["C", "2i", 0.1779, 0.6637, 0.9607], ["C", "2i", 0.1861, 0.1105, 0.6482], ["C", "2i", 0.2162, 0.8608, 0.8408], ["C", "2i", 0.2668, 0.5977, 0.4352], ["C", "2i", 0.3137, 0.2381, 0.7862], ["C", "2i", 0.3207, 0.1895, 0.1806], ["C", "2i", 0.3206, 0.1085, 0.272], ["C", "2i", 0.4073, 0.67, 0.5666], ["C", "2i", 0.4083, 0.5905, 0.6605], ["C", "2i", 0.4574, 0.3393, 0.2145], ["C", "2i", 0.4547, 0.1778, 0.3966], ["H", "2i", 0.0562, 0.052, 0.6594], ["H", "2i", 0.0969, 0.3629, 0.4322], ["H", "2i", 0.1273, 0.938, 0.8481], ["H", "2i", 0.1652, 0.1699, 0.5745], ["H", "2i", 0.2146, 0.1373, 0.0841], ["H", "2i", 0.2165, -0.0101, 0.2446], ["H", "2i", 0.2428, 0.0108, 0.6041], ["H", "2i", 0.2523, 0.8368, 0.7436], ["H", "2i", 0.3025, 0.4742, 0.6363], ["H", "2i", 0.338, 0.9274, 0.9273], ["H", "2i", 0.3364, 0.1839, 0.863], ["H", "2i", 0.4431, 0.2982, 0.7763], ["H", "2i", 0.4601, 0.402, 0.1429], ["H", "2i", 0.452, 0.1128, 0.4667], ["O", "2i", 0.0664, 0.2241, 0.9265], ["O", "2i", 0.2457, 0.3776, 0.842], ["O", "2i", 0.3088, 0.7442, 0.0606], ["N", "2i", 0.1295, 0.7032, 0.8489], ["S", "2i", 0.2734, 0.6986, 0.3206]], "relaxed_in": "r²SCAN+rVV10", "starting_structure": "a measured one from the Crystallography Open Database"}, "ground_state": {"method": "r²SCAN+rVV10", "program": "our DFT code", "energy_above_hull_meV_per_atom": 206, "magnetic_order": "none"}, "notes_on_the_results": {"notes": ["What a shell has below the lowest energy that is counted, as in the 2s bands of N, O and F, is left out, so its count can be short. That limit may run through a band here, so the marks and centres of N 2p may depend on it.", "The remaining notes are on the crystal's structure and ground state.", "Its volume ends 7% smaller than in the measured structure from which it began. The calculation leaves out thermal and zero-point expansion."]}, "run_times": {"this_property": ["Our DFT code, r²SCAN+rVV10 single point with density of states (70 atoms, 48 k-points, 336-point k-mesh for the density of states): 4.6 min on 16 vCPUs (Intel Xeon)."]}}